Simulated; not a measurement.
{"formula": "LiReO4", "space_group": "P-1", "property": "elastic stiffness", "method": {"name": "r²SCAN, from the stresses under strains of about 1% with the atoms relaxed, at 0 K", "program": "dft", "known_error": "In our tests of r²SCAN on semiconductors and insulators without moments, the bulk modulus was typically 6% from the measured one (167 crystals), and the shear modulus 4%, mostly too high (57)."}, "notes": ["The constants are the independent ones, in Voigt's notation, with x along a and y in the plane of a and b.", "The first three moduli are a polycrystal's, as Hill's means of Reuss's and Voigt's bounds, and they give the sound speeds and the Debye temperature. The hydrostatic bulk modulus is a single crystal's, in the limit of zero pressure. The minimum conductivity is Cahill's estimate of what vibrations alone would carry in the same solid fully disordered, at high temperature, and isn't the crystal's.", "An elastically stable crystal can still have unstable vibrations.", "The values leave out spin–orbit coupling.", "The remaining notes are on the crystal's structure and ground state.", "The gap in r²SCAN is typically 20 to 30% too narrow, by our tests."], "structure": {"cell": {"a": 6.907, "b": 8.411, "c": 9.675, "alpha": 96.77, "beta": 106.96, "gamma": 101.44}, "sites": [["Li", "2i", 0.0345, 0.1187, 0.2858], ["Li", "2i", 0.2547, 0.6986, 0.9104], ["Li", "2i", 0.4648, 0.3091, 0.509], ["Re", "2i", 0.0243, 0.2937, 0.6219], ["Re", "2i", 0.2973, 0.4046, 0.1598], ["Re", "2i", 0.4946, 0.0074, 0.2441], ["O", "2i", 0.0181, 0.1198, 0.7011], ["O", "2i", 0.0576, 0.279, 0.147], ["O", "2i", 0.1376, 0.2767, 0.4837], ["O", "2i", 0.1606, 0.4673, 0.7541], ["O", "2i", 0.2279, 0.6916, 0.4559], ["O", "2i", 0.2513, 0.5687, 0.0766], ["O", "2i", 0.2707, 0.8728, 0.7574], ["O", "2i", 0.344, 0.9103, 0.0691], ["O", "2i", 0.3582, 0.1296, 0.3173], ["O", "2i", 0.4296, 0.297, 0.0719], ["O", "2i", 0.4457, 0.478, 0.3431], ["O", "2i", 0.4544, 0.1394, 0.6504]], "relaxed_in": "r²SCAN", "starting_structure": "a measured one from the Crystallography Open Database"}, "values": {"bulk_modulus_GPa": 29.3, "shear_modulus_GPa": 16.9, "young_modulus_GPa": 42.5, "poisson_ratio": 0.26, "elastically_stable": true, "elastic_constants_GPa": {"C11": 64.6, "C12": 25.5, "C13": 15.8, "C22": 52.9, "C23": 15.0, "C33": 44.2, "C44": 13.8, "C55": 16.0, "C66": 21.5, "C14": 2.8, "C15": -2.4, "C16": 5.0, "C24": 0.3, "C25": -0.6, "C26": 1.9, "C34": 3.8, "C35": -1.5, "C36": 1.1, "C45": 0.2, "C46": -1.1, "C56": -1.0}, "density_g_per_cm3": 4.95, "hydrostatic_bulk_modulus_GPa": 28.2, "bulk_modulus_bounds_GPa": [28.2, 30.5], "shear_modulus_bounds_GPa": [16.4, 17.3], "universal_anisotropy_index": 0.34, "bulk_over_shear_modulus": 1.74, "young_moduli_along_x_y_z_GPa": [49.2, 40.7, 37.7], "linear_compressibilities_along_x_y_z_per_TPa": [7.88, 10.5, 17.0], "longitudinal_sound_speed_km_per_s": 3.24, "transverse_sound_speed_km_per_s": 1.85, "mean_sound_speed_km_per_s": 2.05, "debye_temperature_K": 251, "minimum_lattice_thermal_conductivity_W_per_m_K": 0.65}, "measured": ["Measured: density 4.81 g/cm³."], "ground_state": {"method": "r²SCAN", "program": "dft", "energy_above_hull_meV_per_atom": 0, "magnetic_order": "none"}, "run_times": {"this_property": ["r²SCAN relaxation in a fixed cell for the elastic constants, 13 runs (36 atoms, 45 k-points): from 21 s (3 steps) to 37 s (5 steps) on 16 vCPUs (AMD EPYC), summing to 6.6 min."]}}